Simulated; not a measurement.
{"defect": "a vacancy of Ge", "place": "4.9 Å into the Si₀.₅Ge₀.₅ from interface 2, strained Si₀.₅Ge₀.₅(001) under SiO₂", "stack": "SiO₂ on strained Si₀.₅Ge₀.₅(001)", "series": ["the Ge vacancy in a stack of SiO₂ on strained Si₀.₅Ge₀.₅(001), by its depth at interface 2, strained Si₀.₅Ge₀.₅(001) under SiO₂"], "model": "The clean cell has 208 atoms and is 10.9 × 10.9 Å in the plane. It repeats 18 Å of Si₀.₅Ge₀.₅ and 12 Å of amorphous SiO₂, with no vacuum. In the plane the Si₀.₅Ge₀.₅ has r²SCAN's lattice constant of Si (a = 5.444 Å). The alloy is ordered, but its atoms that bond to the film's anions are all Si, and so are those that bear H. Its band edges are those of a 16-atom cell, which in r²SCAN lay within 0.06 eV (about 10% of the gap) of the mean of six random 64-atom ones. The film is one small, fully bonded network of about 2.2 g/cm³, which stands in for the glass. The channel's atoms with one, two and three bonds to O number 2, 5 and 2 at interface 1, and 2, 5 and 0 at interface 2. The cell has the bonds of a model of SiO₂ on Si(001). That is one of 48 networks that were annealed by switching bonds under a model of springs, with six H atoms on chosen sorts of site. The learned potential PET-MAD relaxed the lowest, and r²SCAN chose among eight for a low energy, a clean gap, a small field in the channel and a usual density. The cell was aged until 47 anneals and pushes with PET-MAD proposed nothing that r²SCAN put 0.01 eV lower. r²SCAN then relaxed its atoms and its period. A real interface has many local structures, and this is only one. The disorder of so small a cell leaves a built-in field of about 0.5 V/nm in the film, in HSE06, which shifts its levels with depth.", "method": "Plane-wave PAW DFT in our DFT code, with waves that fade out about a cutoff of 510 eV and end at 561, the one k-point (¼, ¼, ¼) and 0.01 eV of Gaussian smearing. The meta-GGA r²SCAN and the screened hybrid HSE06 each relaxed all the atoms, at a fixed lattice. The learned potential PET-MAD, which knows no charge, relaxed 68 starts near this site and proposed 22 forms. Rough neutral single points, and then the relaxed states' orbitals, suggested which charges could be stable with the Fermi level between about -0.2 and 1.1 eV on HSE06's scale below. No charge past ±4 was tried, nor past ±2 in a cell that differs from the clean one only by an O atom or an added H. r²SCAN relaxed the likeliest forms, and some that were built by rule, with the charge +4, +3, +2, +1, 0, −1, −2, −3 or −4. In each charge that it held, it also relaxed any new form among the lowest two that another learned potential found from those forms and 32 or more distortions. That search had two rounds, whose starts and forms are counted together, repeats included. The second had more and other distortions, and handed up to twice as many forms to r²SCAN. HSE06 relaxed the lowest of them and further starts, with the charge +2, +1, 0, −1, −2, −3 or −4. Each charge's lowest state was then solved again, in every functional, with a free spin and a search for lower electronic states. A charge counts only if it stays at the defect. Its periodic images are removed by this study's own solution of Komsa and Pasquarello's model, with a Gaussian charge and a fitted dipole between layers of calculated permittivity, lined up at the far atoms. As a check, HSE06 relaxed each state again in a cell of twice the area, without that search. A layer's band edges are calculated apart, in the same functional on a k-mesh, and lined up by the potential at its inner atoms. They are the bulk material's, and lack a thin layer's confinement, though a monolayer's are those of the lone sheet. A crystal's have r²SCAN's shift from spin–orbit coupling, which nothing else has, and a glass's lie in the tails of its bands. No energy has vibrations or temperature.", "known_errors": "Against 10 measured levels of dangling bonds at Si and SiC under SiO₂, HSE06 was 0.58 eV off on average (28% of the gap). That failed our check, as it did no better between like cases than predicting no change. On Si its +1/0 levels were on average 0.31 eV too low (28%), and its 0/−1 levels 0.13 eV too high (12%). On SiC those of a C adatom over a second-layer C, which may not be the measured centre, were 2.01 eV too high (62%). Against 46 measured levels of main-group defects in bulk crystals, placed in the middle of such stacks' channels, HSE06 gave a value for 43, and was 0.13 eV off on average (7% of the gap). That missed our marks, but beat predicting no change between like cases. Against 24 measured levels of transition metals placed likewise, HSE06 was 0.18 eV off on average (13% of the gap). That passed our check. Against 9 measured levels in insulators, which are less surely assigned, HSE06 gave a value for 7, and was 0.54 eV off on average (8% of the insulator's calculated gap), mostly too low. That missed our marks, but beat predicting no change between like cases. Against 36 measured valence offsets at insulators, HSE06 was 0.73 eV off on average (36% of their size), mostly too low. That missed our marks, but beat predicting no change between like cases. HSE06's isotropic hyperfine couplings were a median of 22% from 9 measured ones. That missed our marks, but beat predicting no change between like cases. This stack's HSE06 barrier for electrons from Si₀.₅Ge₀.₅ into amorphous SiO₂, as a mean over its interfaces, is 0.70 eV (23%) under one laboratory's measurement. A 4×4 k-mesh moved r²SCAN's formation energies of seven defects by up to 0.03 eV (about 1%) in a stack on Si that is 12 Å wide, and a Si vacancy's by 0.18 eV (about 5%) in one of 11 Å. The search for forms had one round unless the method says two, and it can miss a lower one, above all in a glass. After one round, a harder search put some charge over 0.1 eV lower in r²SCAN in 18 of 70 random defects, by 0.55 eV on average (19% of those formation energies) and up to 1.3. After two, a third round did so in 8 of 50 others, by 0.47 eV on average (23% of those formation energies) and up to 1.0. A state with fewer than two unpaired electrons had our DFT code's light search for lower electronic states, and its standard one lowered none of 180 such states. In 139 defects, VASP's r²SCAN levels on the same structures differed by 0.02 eV on average (0.8% of the first layer's HSE06 gap).", "notes": ["In r²SCAN charge −2 lies 0.12 eV lower, by its relaxation alone, once the defect has moved to a site nearby, which isn't counted here.", "In HSE06's charge −2 a neighbouring Ge has moved into the vacant site and left its own, which makes another defect. So a level between such a charge and another joins two different defects.", "In charge −2 the atoms ended in different forms in HSE06 and r²SCAN, so part of their difference is one of structure.", "A cell of twice the area moves HSE06's energy of charge +1 by +0.22 eV and −1 by +0.18 eV, so the values aren't converged to better than that.", "At a level outside the gap of Si₀.₅Ge₀.₅, one of the two charges would in time give its carrier to those bands. It stays at the defect here, since this thin cell's gap is wider or its own atoms hold it."], "conventions": "Edges, levels and orbitals count from each functional's own valence edge of Si₀.₅Ge₀.₅, where that layer comes nearest to the defect. A formation energy has the Fermi level there, and exchanges atoms with Ge. A solid element has its r²SCAN structure, a dense k-mesh, and no spin unless it's Cr, Mn, Fe, Co or Ni. Atoms keep their numbers in the clean stack. The near atoms' places count from the defect's centre, with z across the layers. Each is at its periodic image nearest that, so a bond may cross the cell's edge. An IAO charge is an atom's charge in our DFT code's intrinsic atomic orbitals. A distortion includes any shift of whole layers against each other, which so small a cell can exaggerate.", "the_site_in_the_clean_stack_in_HSE06": {"atoms": [{"atom": "Ge27", "bonds_angstrom": ["Si 2.386", "Si 2.388", "Ge 2.405", "Ge 2.414"], "bond_angles_degrees": [106.3, 108.4, 109.5, 109.8, 109.9, 112.9], "iao_charge": -0.04}], "distances_between_its_neighbours_angstrom": [3.84, 3.91, 3.92, 3.92, 3.93, 3.98]}, "band_edges_eV": {"HSE06": {"Si₀.₅Ge₀.₅": {"valence": 0.0, "conduction": 0.74}, "amorphous SiO₂": {"valence": -4.69, "conduction": 2.78}}, "HISS": {"Si₀.₅Ge₀.₅": {"valence": 0.0, "conduction": 0.98}, "amorphous SiO₂": {"valence": -5.22, "conduction": 3.32}}, "TASK": {"Si₀.₅Ge₀.₅": {"valence": 0.0, "conduction": 0.72}, "amorphous SiO₂": {"valence": -4.45, "conduction": 4.05}}, "r²SCAN": {"Si₀.₅Ge₀.₅": {"valence": 0.0, "conduction": 0.42}, "amorphous SiO₂": {"valence": -4.06, "conduction": 2.3}}, "G₀W₀ from HSE06, in the bulk crystal, on HSE06's scale, with no like correction to the defect's levels": {"known_error": "G₀W₀'s edges aren't shown to be better than the hybrids'. It has no vertex terms or vibrations, its gap of Si is 1.41 eV, or 26% over the 1.12 measured at room temperature, and a start from r²SCAN made seven crystals' gaps 6 to 15% narrower.", "Si₀.₅Ge₀.₅": {"valence": -0.55, "conduction": 0.43}}}, "lowest held charges as the Fermi level rises through the gap of Si₀.₅Ge₀.₅": {"HSE06": ["0", "−1", "−2"], "HISS": ["+1", "0", "−1", "−2"], "TASK": ["0", "−1", "−2"], "r²SCAN": ["−1", "−2"]}, "charge_transition_levels": [{"charges": "+1/0", "eV": {"HSE06": -0.24, "HISS": 0.03, "TASK": -0.38, "r²SCAN": -0.34}, "against Si₀.₅Ge₀.₅": {"under the valence edge": ["HSE06", "TASK", "r²SCAN"], "in the gap": ["HISS"]}, "in_HSE06": {"both_charges_can_be_the_lowest": true, "mass_weighted_distortion_angstrom_root_u": 8.5, "from the edges of Si₀.₅Ge₀.₅, eV": {"over_valence": -0.24, "under_conduction": 0.98}, "from the edges of amorphous SiO₂, eV": {"over_valence": 4.45, "under_conduction": 3.02}, "at the fixed atoms of charge +1": {"vertical_level_eV": -0.08, "relaxation_energy_eV": 0.16}, "eV in a cell of twice the area": -0.45}}, {"charges": "0/−1", "eV": {"HSE06": 0.17, "HISS": 0.35, "TASK": 0.05, "r²SCAN": -0.04}, "against Si₀.₅Ge₀.₅": {"in the gap": ["HSE06", "HISS", "TASK"], "under the valence edge": ["r²SCAN"]}, "in_HSE06": {"both_charges_can_be_the_lowest": true, "mass_weighted_distortion_angstrom_root_u": 2.5, "from the edges of Si₀.₅Ge₀.₅, eV": {"over_valence": 0.17, "under_conduction": 0.57}, "from the edges of amorphous SiO₂, eV": {"over_valence": 4.85, "under_conduction": 2.62}, "at the fixed atoms of charge 0": {"vertical_level_eV": 0.33, "relaxation_energy_eV": 0.16}, "at the fixed atoms of charge −1": {"vertical_level_eV": 0.01, "relaxation_energy_eV": 0.16}, "eV in a cell of twice the area": 0.33}}, {"charges": "−1/−2", "eV": {"HSE06": 0.49, "HISS": 0.61, "TASK": 0.45, "r²SCAN": 0.38}, "against Si₀.₅Ge₀.₅": {"in the gap": ["HSE06", "HISS", "TASK", "r²SCAN"]}, "in_HSE06": {"both_charges_can_be_the_lowest": true, "mass_weighted_distortion_angstrom_root_u": 14.5, "note": "The two charges differ in their bonds, so the distortion and any relaxation energy include that rebonding, which may have a barrier.", "from the edges of Si₀.₅Ge₀.₅, eV": {"over_valence": 0.49, "under_conduction": 0.25}, "from the edges of amorphous SiO₂, eV": {"over_valence": 5.17, "under_conduction": 2.3}, "at the fixed atoms of charge −1": {"vertical_level_eV": 0.72, "relaxation_energy_eV": 0.23}, "at the fixed atoms of charge −2": {"vertical_level_eV": 0.47, "relaxation_energy_eV": 0.02}, "eV in a cell of twice the area": 0.43}}, {"charges": "−2/−3", "eV": {"HSE06": 1.28, "HISS": 1.72, "TASK": 1.27, "r²SCAN": 0.94}, "against Si₀.₅Ge₀.₅": {"over the conduction edge": ["HSE06", "HISS", "TASK", "r²SCAN"]}, "in_HSE06": {"both_charges_can_be_the_lowest": true, "mass_weighted_distortion_angstrom_root_u": 14.3, "note": "The two charges differ in their bonds, so the distortion and any relaxation energy include that rebonding, which may have a barrier.", "from the edges of Si₀.₅Ge₀.₅, eV": {"over_valence": 1.28, "under_conduction": -0.54}, "from the edges of amorphous SiO₂, eV": {"over_valence": 5.97, "under_conduction": 1.5}, "at the fixed atoms of charge −3": {"vertical_level_eV": 1.03, "relaxation_energy_eV": 0.25}, "eV in a cell of twice the area": 1.27}}], "U = E(q+1) + E(q−1) − 2E(q), in eV, by q": {"+1": {"r²SCAN": 0.34}, "0": {"HSE06": 0.41, "HISS": 0.32, "TASK": 0.43, "r²SCAN": 0.29}, "−1": {"HSE06": 0.32, "HISS": 0.26, "TASK": 0.4, "r²SCAN": 0.42}, "−2": {"HSE06": 0.79, "HISS": 1.11, "TASK": 0.82, "r²SCAN": 0.57}}, "charge_states": [{"charge": "+1", "formation_energy_eV": {"HSE06": 3.52, "HISS": 3.9, "r²SCAN": 3.49}, "in_HSE06": {"net_spin_moment_mu_B": 1, "atoms": [{"atom": "Si38", "bonds_angstrom": {"Si30": 2.319, "Si48": 2.33, "Ge41": 2.367}, "bond_angles_degrees": [109.0, 109.4, 109.8], "iao_charge": -0.02, "iao_charge_in_the_clean_stack": 0.05}, {"atom": "Si17", "bonds_angstrom": {"Si26": 2.342, "Si12": 2.347, "Ge9": 2.351}, "bond_angles_degrees": [107.3, 112.6, 117.0], "iao_charge": 0.1, "iao_charge_in_the_clean_stack": 0.05}, {"atom": "Ge24", "bonds_angstrom": {"Si16": 2.467, "Ge11": 2.491, "Si32": 2.511}, "bond_angles_degrees": [95.3, 98.6, 103.5], "iao_charge": -0.05, "iao_charge_in_the_clean_stack": -0.05}, {"atom": "Ge35", "bonds_angstrom": {"Si28": 2.429, "Ge43": 2.499, "Si44": 2.511}, "bond_angles_degrees": [96.2, 104.2, 107.5], "iao_charge": -0.04, "iao_charge_in_the_clean_stack": -0.05}], "distances_across_the_defect_angstrom": {"Ge24–Ge35": 2.9, "Si17–Ge24": 3.61, "Si38–Ge35": 3.65, "Si38–Ge24": 3.66, "Si17–Ge35": 3.68, "Si38–Si17": 4.15}, "largest_move_of_a_host_atom_angstrom": {"within 5 Å": 0.56, "beyond": 0.59}, "hirshfeld_spins": {"Si38": 0.46}, "hyperfine_couplings_MHz": [{"atom": "Si38", "isotope": "Si-29", "isotropic": -307.1, "principal_values": [-422.7, -249.5, -249.1]}, {"atom": "Ge35", "isotope": "Ge-73", "isotropic": -36.5, "principal_values": [-39.1, -35.9, -34.6]}, {"atom": "Ge37", "isotope": "Ge-73", "isotropic": -19.9, "principal_values": [-23.8, -18.3, -17.7]}, {"atom": "Si30", "isotope": "Si-29", "isotropic": -7.3, "principal_values": [-12.2, -6.2, -3.6]}], "localised_orbitals": [{"eV": -0.04, "spin": "down", "filling": 0.0, "share_on_the_near_atoms": 0.61, "largest_shares": {"Si17": 0.24, "Ge35": 0.1, "Ge43": 0.04}}, {"eV": -0.04, "spin": "up", "filling": 0.0, "share_on_the_near_atoms": 0.61, "largest_shares": {"Si17": 0.27, "Ge35": 0.09, "Ge43": 0.04}}, {"eV": 0.28, "spin": "down", "filling": 0.0, "share_on_the_near_atoms": 0.65, "largest_shares": {"Si38": 0.33, "Si17": 0.05}}], "included_correction_for_periodic_images_eV": 0.02, "near_atoms_angstrom": {"Ge24": [-0.92, 1.33, -1.07], "Ge35": [1.1, 1.32, 1.01], "Si38": [-1.42, -1.29, 1.43], "Si17": [1.49, -1.32, -1.52], "Si16": [-2.5, 0.08, -2.51], "Si44": [2.5, 0.01, 2.63], "Si26": [2.72, -2.61, 0.0], "Si30": [-2.72, -2.64, 0.07], "Ge9": [0.0, -2.77, -2.62], "Ge43": [-0.07, 2.71, 2.72], "Si28": [2.69, 2.75, -0.14], "Si32": [-2.68, 2.77, -0.01], "Ge41": [-0.04, -2.64, 2.81], "Si48": [-2.8, 0.01, 2.79], "Ge11": [0.08, 2.81, -2.8], "Si12": [2.72, 0.02, -3.01], "Si21": [-3.99, -1.23, -1.28]}}, "change of HSE06's formation energy in a cell of twice the area, eV": 0.22}, {"charge": "0", "formation_energy_eV": {"HSE06": 3.28, "HISS": 3.93, "r²SCAN": 3.15}, "in_HSE06": {"net_spin_moment_mu_B": 0, "atoms": [{"atom": "Si38", "bonds_angstrom": {"Si48": 2.352, "Ge41": 2.391, "Si30": 2.49}, "bond_angles_degrees": [99.3, 100.7, 106.7], "iao_charge": 0.02, "iao_charge_in_the_clean_stack": 0.05}, {"atom": "Si17", "bonds_angstrom": {"Si12": 2.364, "Ge9": 2.378, "Si26": 2.463}, "bond_angles_degrees": [99.9, 106.0, 108.0], "iao_charge": 0.0, "iao_charge_in_the_clean_stack": 0.05}, {"atom": "Ge24", "bonds_angstrom": {"Si16": 2.413, "Ge11": 2.461, "Si32": 2.622}, "bond_angles_degrees": [96.1, 97.7, 102.9], "iao_charge": -0.08, "iao_charge_in_the_clean_stack": -0.05}, {"atom": "Ge35", "bonds_angstrom": {"Si44": 2.418, "Ge43": 2.451, "Si28": 2.608}, "bond_angles_degrees": [98.7, 100.1, 104.2], "iao_charge": -0.04, "iao_charge_in_the_clean_stack": -0.05}], "distances_across_the_defect_angstrom": {"Si38–Ge35": 2.86, "Si17–Ge24": 3.02, "Ge24–Ge35": 3.39, "Si38–Ge24": 3.53, "Si17–Ge35": 3.55, "Si38–Si17": 3.72}, "largest_move_of_a_host_atom_angstrom": {"within 5 Å": 0.58, "beyond": 0.17}, "localised_orbitals": [{"eV": 0.31, "spin": "both", "filling": 0.0, "share_on_the_near_atoms": 0.61, "largest_shares": {"Si38": 0.16, "Ge35": 0.16, "Si28": 0.08, "Si30": 0.06}}, {"eV": 0.76, "spin": "both", "filling": 0.0, "share_on_the_near_atoms": 0.64, "largest_shares": {"Si17": 0.18, "Ge24": 0.17, "Si32": 0.09, "Ge29": 0.05}}], "included_correction_for_periodic_images_eV": 0.0, "near_atoms_angstrom": {"Ge35": [0.97, 1.02, 1.38], "Ge24": [-0.96, 1.08, -1.41], "Si38": [-1.08, -0.98, 1.46], "Si17": [1.17, -1.05, -1.51], "Si30": [-2.54, -2.44, 0.07], "Si26": [2.58, -2.48, -0.08], "Si28": [2.51, 2.57, -0.05], "Si32": [-2.58, 2.65, -0.07], "Ge9": [-0.03, -2.73, -2.69], "Si44": [2.62, -0.02, 2.8], "Ge41": [0.0, -2.61, 2.83], "Si16": [-2.66, 0.07, -2.79], "Si48": [-2.72, 0.05, 2.8], "Ge43": [-0.06, 2.73, 2.8], "Si12": [2.64, 0.01, -3.02], "Ge11": [0.01, 2.79, -2.88], "Si21": [-3.98, -1.21, -1.33]}}, "change of HSE06's formation energy in a cell of twice the area, eV": 0.01, "higher_forms_without_the_electronic_search": {"r²SCAN": [{"eV_higher": 0.12, "net_spin_moment_mu_B": 0}]}}, {"charge": "−1", "formation_energy_eV": {"HSE06": 3.45, "HISS": 4.28, "r²SCAN": 3.11}, "in_HSE06": {"net_spin_moment_mu_B": 1, "atoms": [{"atom": "Si38", "bonds_angstrom": {"Si48": 2.349, "Ge41": 2.394, "Si30": 2.411}, "bond_angles_degrees": [100.5, 101.7, 103.7], "iao_charge": -0.08, "iao_charge_in_the_clean_stack": 0.05}, {"atom": "Si17", "bonds_angstrom": {"Si12": 2.376, "Ge9": 2.385, "Si26": 2.474}, "bond_angles_degrees": [98.9, 104.6, 107.7], "iao_charge": 0.03, "iao_charge_in_the_clean_stack": 0.05}, {"atom": "Ge24", "bonds_angstrom": {"Si16": 2.422, "Ge11": 2.476, "Si32": 2.652}, "bond_angles_degrees": [94.8, 95.9, 102.0], "iao_charge": -0.03, "iao_charge_in_the_clean_stack": -0.05}, {"atom": "Ge35", "bonds_angstrom": {"Si44": 2.424, "Ge43": 2.461, "Si28": 2.529}, "bond_angles_degrees": [99.0, 100.0, 100.4], "iao_charge": -0.15, "iao_charge_in_the_clean_stack": -0.05}], "distances_across_the_defect_angstrom": {"Si17–Ge24": 2.89, "Si38–Ge35": 3.06, "Ge24–Ge35": 3.27, "Si38–Ge24": 3.42, "Si17–Ge35": 3.45, "Si38–Si17": 3.65}, "largest_move_of_a_host_atom_angstrom": {"within 5 Å": 0.57, "beyond": 0.22}, "hirshfeld_spins": {"Si38": 0.22, "Ge35": 0.18, "Si28": 0.08, "Si30": 0.07}, "hyperfine_couplings_MHz": [{"atom": "Si38", "isotope": "Si-29", "isotropic": -415.0, "principal_values": [-459.5, -395.1, -390.5]}, {"atom": "Ge35", "isotope": "Ge-73", "isotropic": -230.2, "principal_values": [-243.1, -225.2, -222.2]}, {"atom": "Si28", "isotope": "Si-29", "isotropic": -112.6, "principal_values": [-130.0, -105.5, -102.5]}, {"atom": "Si30", "isotope": "Si-29", "isotropic": -81.2, "principal_values": [-92.7, -77.3, -73.5]}], "localised_orbitals": [{"eV": -0.36, "spin": "up", "filling": 1.0, "share_on_the_near_atoms": 0.53, "largest_shares": {"Si38": 0.1, "Ge35": 0.07, "Ge24": 0.06, "Si17": 0.06}}, {"eV": -0.2, "spin": "down", "filling": 1.0, "share_on_the_near_atoms": 0.53, "largest_shares": {"Ge35": 0.09, "Si38": 0.09, "Ge24": 0.05, "Si17": 0.05}}, {"eV": 0.04, "spin": "up", "filling": 1.0, "share_on_the_near_atoms": 0.62, "largest_shares": {"Ge35": 0.17, "Si38": 0.15, "Si28": 0.07, "Si30": 0.06}}, {"eV": 0.72, "spin": "down", "filling": 0.0, "share_on_the_near_atoms": 0.62, "largest_shares": {"Si38": 0.18, "Ge35": 0.15, "Si28": 0.08, "Si30": 0.06}}, {"eV": 1.07, "spin": "up", "filling": 0.0, "share_on_the_near_atoms": 0.63, "largest_shares": {"Si17": 0.17, "Ge24": 0.16, "Si32": 0.1, "Ge29": 0.05}}, {"eV": 1.09, "spin": "down", "filling": 0.0, "share_on_the_near_atoms": 0.63, "largest_shares": {"Ge24": 0.17, "Si17": 0.16, "Si32": 0.1, "Ge29": 0.05}}], "included_correction_for_periodic_images_eV": 0.02, "near_atoms_angstrom": {"Ge24": [-0.93, 1.02, -1.36], "Ge35": [1.03, 1.07, 1.25], "Si38": [-1.17, -1.04, 1.36], "Si17": [1.12, -1.02, -1.48], "Si26": [2.55, -2.46, -0.06], "Si30": [-2.61, -2.51, 0.1], "Si28": [2.57, 2.63, -0.02], "Si32": [-2.57, 2.63, -0.05], "Si44": [2.62, 0.04, 2.77], "Ge41": [-0.04, -2.59, 2.8], "Ge9": [-0.05, -2.73, -2.67], "Si16": [-2.65, 0.05, -2.76], "Ge43": [0.0, 2.71, 2.77], "Si48": [-2.73, 0.0, 2.77], "Ge11": [0.02, 2.77, -2.84], "Si12": [2.63, 0.01, -3.0], "Si21": [-4.0, -1.24, -1.32]}}, "change of HSE06's formation energy in a cell of twice the area, eV": 0.18, "higher_forms_without_the_electronic_search": {"r²SCAN": [{"eV_higher": 0.12, "net_spin_moment_mu_B": 1}, {"eV_higher": 1.06, "net_spin_moment_mu_B": 1, "new_bonds_angstrom": {"Si16–Ge35": 2.45, "Si17–Ge24": 2.46, "Ge24–Si28": 2.48, "Ge24–Ge35": 2.37, "Si32–Ge35": 2.43, "Ge35–Si38": 2.49}, "broken_bonds_angstrom": {"Si16–Ge24": 3.82, "Ge24–Si32": 4.03, "Si28–Ge35": 4.55, "Ge35–Ge43": 3.87, "Ge35–Si44": 4.97}}]}}, {"charge": "−2", "formation_energy_eV": {"HSE06": 3.93, "HISS": 4.89, "r²SCAN": 3.49}, "in_HSE06": {"net_spin_moment_mu_B": 0, "atoms": [{"atom": "Si38", "bonds_angstrom": {"Si30": 2.318, "Si48": 2.356, "Ge41": 2.395, "Ge24": 2.505}, "bond_angles_degrees": [101.2, 106.1, 106.1, 107.6, 112.9, 121.8], "iao_charge": -0.02, "iao_charge_in_the_clean_stack": 0.05}, {"atom": "Si17", "bonds_angstrom": {"Si26": 2.359, "Ge9": 2.372, "Si12": 2.378, "Ge24": 2.434}, "bond_angles_degrees": [102.0, 103.6, 110.6, 110.8, 112.1, 117.3], "iao_charge": 0.03, "iao_charge_in_the_clean_stack": 0.05}, {"atom": "Ge24", "bonds_angstrom": {"Si17": 2.434, "Si38": 2.505, "Si16": 2.533, "Ge35": 2.601}, "bond_angles_degrees": [91.5, 96.8, 100.4, 103.8, 105.9, 152.3], "iao_charge": 0.04, "iao_charge_in_the_clean_stack": -0.05}, {"atom": "Ge35", "bonds_angstrom": {"Si28": 2.4, "Ge43": 2.45, "Si44": 2.456, "Ge24": 2.601}, "bond_angles_degrees": [100.5, 105.1, 109.0, 110.0, 113.2, 118.3], "iao_charge": -0.06, "iao_charge_in_the_clean_stack": -0.05}, {"atom": "Ge11", "bonds_angstrom": {"Si3": 2.372, "Si19": 2.373, "Si8": 2.413}, "bond_angles_degrees": [102.0, 106.5, 109.6], "iao_charge": -0.42, "iao_charge_in_the_clean_stack": -0.2}, {"atom": "Si32", "bonds_angstrom": {"Si40": 2.341, "Si23": 2.366, "Ge39": 2.4}, "bond_angles_degrees": [98.1, 102.0, 104.6], "iao_charge": -0.25, "iao_charge_in_the_clean_stack": 0.05}], "distances_across_the_defect_angstrom": {"Si17–Ge24": 2.43, "Si38–Ge24": 2.5, "Ge24–Ge35": 2.6, "Si38–Ge35": 3.66, "Si17–Ge35": 3.77, "Si38–Si17": 3.94}, "new_bonds_angstrom": {"Si17–Ge24": 2.43, "Ge24–Ge35": 2.6, "Ge24–Si38": 2.5}, "broken_bonds_angstrom": {"Ge11–Ge24": 3.2, "Ge24–Si32": 3.44}, "largest_move_of_a_host_atom_angstrom": {"within 5 Å": 1.82, "beyond": 1.0}, "localised_orbitals": [{"eV": 0.49, "spin": "both", "filling": 1.0, "share_on_the_near_atoms": 0.48, "largest_shares": {"Si32": 0.25, "Ge11": 0.05, "Si23": 0.05}}], "included_correction_for_periodic_images_eV": 0.1, "near_atoms_angstrom": {"Ge24": [-0.4, 0.13, -0.57], "Ge35": [1.14, 1.39, 1.1], "Si38": [-1.41, -1.22, 1.28], "Si17": [1.33, -1.27, -1.56], "Si16": [-2.28, 0.06, -2.26], "Si44": [2.52, 0.07, 2.64], "Ge11": [0.06, 2.53, -2.64], "Si26": [2.65, -2.55, -0.08], "Ge41": [-0.06, -2.58, 2.72], "Si32": [-2.63, 2.73, -0.2], "Si30": [-2.75, -2.68, 0.09], "Si28": [2.7, 2.77, -0.1], "Ge43": [-0.09, 2.79, 2.69], "Si48": [-2.8, 0.05, 2.69], "Ge9": [0.04, -2.89, -2.71], "Si12": [2.69, 0.0, -3.03], "Si21": [-3.97, -1.24, -1.26], "Ge39": [-4.06, 1.54, 1.31], "Si19": [1.36, 4.11, -1.42], "Si40": [-1.56, 4.09, 1.37], "Si3": [1.62, 1.75, -4.25], "Si8": [-1.67, 3.68, -3.86], "Si23": [-4.16, 4.17, -1.29]}}, "change of HSE06's formation energy in a cell of twice the area, eV": 0.12, "higher_forms_without_the_electronic_search": {"HSE06": [{"eV_higher": 0.07, "net_spin_moment_mu_B": 0}]}}, {"charge": "−3", "formation_energy_eV": {"HSE06": 5.21, "HISS": 6.61, "r²SCAN": 4.43}, "in_HSE06": {"net_spin_moment_mu_B": 1, "atoms": [{"atom": "Si38", "bonds_angstrom": {"Si48": 2.362, "Si30": 2.373, "Ge41": 2.415}, "bond_angles_degrees": [98.3, 99.2, 99.6], "iao_charge": -0.15, "iao_charge_in_the_clean_stack": 0.05}, {"atom": "Si17", "bonds_angstrom": {"Si12": 2.383, "Ge9": 2.403, "Si26": 2.407}, "bond_angles_degrees": [99.5, 105.1, 105.1], "iao_charge": -0.07, "iao_charge_in_the_clean_stack": 0.05}, {"atom": "Ge24", "bonds_angstrom": {"Si16": 2.44, "Ge11": 2.503, "Si32": 2.539}, "bond_angles_degrees": [96.8, 96.9, 97.7], "iao_charge": -0.11, "iao_charge_in_the_clean_stack": -0.05}, {"atom": "Ge35", "bonds_angstrom": {"Si44": 2.455, "Si28": 2.5, "Ge43": 2.507}, "bond_angles_degrees": [94.6, 95.7, 97.8], "iao_charge": -0.19, "iao_charge_in_the_clean_stack": -0.05}], "distances_across_the_defect_angstrom": {"Si38–Ge35": 3.01, "Ge24–Ge35": 3.08, "Si17–Ge24": 3.11, "Si38–Ge24": 3.2, "Si17–Ge35": 3.22, "Si38–Si17": 3.49}, "largest_move_of_a_host_atom_angstrom": {"within 5 Å": 0.6, "beyond": 0.17}, "hirshfeld_spins": {"Si17": 0.2, "Ge24": 0.17, "Si32": 0.09, "Si26": 0.05}, "hyperfine_couplings_MHz": [{"atom": "Si17", "isotope": "Si-29", "isotropic": -304.2, "principal_values": [-353.3, -280.5, -278.9]}, {"atom": "Ge24", "isotope": "Ge-73", "isotropic": -213.3, "principal_values": [-226.5, -208.2, -205.2]}, {"atom": "Si32", "isotope": "Si-29", "isotropic": -72.8, "principal_values": [-97.2, -61.5, -59.8]}, {"atom": "Si23", "isotope": "Si-29", "isotropic": -27.2, "principal_values": [-40.2, -21.0, -20.3]}], "localised_orbitals": [{"eV": 0.63, "spin": "down", "filling": 1.0, "share_on_the_near_atoms": 0.64, "largest_shares": {"Si38": 0.13, "Si17": 0.1, "Ge24": 0.08, "Ge35": 0.06}}, {"eV": 0.73, "spin": "up", "filling": 1.0, "share_on_the_near_atoms": 0.63, "largest_shares": {"Ge35": 0.15, "Si38": 0.14, "Si28": 0.08, "Si30": 0.06}}, {"eV": 0.77, "spin": "down", "filling": 1.0, "share_on_the_near_atoms": 0.63, "largest_shares": {"Ge35": 0.16, "Si38": 0.13, "Si28": 0.07, "Si30": 0.06}}, {"eV": 1.06, "spin": "up", "filling": 1.0, "share_on_the_near_atoms": 0.6, "largest_shares": {"Ge24": 0.15, "Si17": 0.14, "Si32": 0.07, "Ge29": 0.04}}, {"eV": 1.71, "spin": "down", "filling": 0.0, "share_on_the_near_atoms": 0.47, "largest_shares": {"Si17": 0.13, "Ge24": 0.11, "Si32": 0.07, "Si26": 0.03}}], "included_correction_for_periodic_images_eV": 0.24, "near_atoms_angstrom": {"Ge35": [1.04, 1.03, 1.08], "Ge24": [-1.04, 1.09, -1.19], "Si38": [-1.16, -1.02, 1.22], "Si17": [1.19, -1.07, -1.37], "Si26": [2.61, -2.51, -0.07], "Si30": [-2.64, -2.52, 0.12], "Si28": [2.61, 2.65, 0.0], "Ge41": [-0.08, -2.55, 2.73], "Si44": [2.61, 0.08, 2.71], "Ge9": [-0.03, -2.72, -2.62], "Si32": [-2.65, 2.7, -0.07], "Ge43": [0.04, 2.67, 2.69], "Si16": [-2.65, 0.1, -2.74], "Si48": [-2.71, -0.05, 2.71], "Ge11": [-0.02, 2.73, -2.77], "Si12": [2.64, -0.03, -2.95], "Si21": [-3.99, -1.24, -1.32]}}, "change of HSE06's formation energy in a cell of twice the area, eV": 0.12}], "HSE06's levels beyond that range, without the electronic search, eV": {"+2/+1": -0.58, "−3/−4": 1.24}, "charges_tried_and_not_held": {"r²SCAN": {"+4": "a hole lay in the stack's own filled states, wholly or in part", "+3": "a hole lay in the stack's own filled states, wholly or in part", "−4": "an electron lay in the stack's own empty states, wholly or in part"}}, "agreement_of_the_functionals": {"formation_energies_of_one_sign": "5 of 5"}, "run_times": ["r²SCAN relaxation in our DFT code (208 atoms): 57 s on 16 vCPUs (AMD EPYC).", "search of the defect's forms with the learned potential PET-MAD, 2 runs (207 atoms): 250 to 357 s each on 16 vCPUs (AMD EPYC).", "r²SCAN single point with a search for lower states in our DFT code (208 atoms): 113 s on 16 vCPUs (AMD EPYC).", "r²SCAN rough single points on the proposed forms in our DFT code, 4 runs (207 atoms): 100 to 137 s each on 16 vCPUs (AMD EPYC 9755, Intel Xeon Platinum 8488C).", "r²SCAN relaxation in our DFT code, 57 runs (207 to 208 atoms): 11 to 33 s each on one H100.", "relaxations with a learned potential, and not DFT, 14 runs (207 atoms): 3 to 11 s each on one shared H100.", "r²SCAN single point with a search for lower states in our DFT code, 9 runs (207 atoms): 13 to 40 s each on one H100.", "HSE06 relaxation in our DFT code (208 atoms): 292 s on 16 vCPUs (AMD EPYC).", "HSE06 single point with a search for lower states in our DFT code (208 atoms): 31 s on one H200.", "HSE06 relaxation in our DFT code, 14 runs (207 to 415 atoms): 17 to 84 s each on one H100.", "HSE06 single point with a search for lower states in our DFT code, 11 runs (207 atoms): 33 to 71 s each on one H100.", "HISS single point with a search for lower states in our DFT code, 6 runs (207 to 208 atoms): 48 to 73 s each on one H100.", "TASK single point with a search for lower states in our DFT code, 5 runs (207 atoms): 11 to 22 s each on one H100.", "TASK single point with a search for lower states in our DFT code (208 atoms): 99 s on 16 vCPUs (AMD EPYC).", "HSE06 relaxation in our DFT code (416 atoms): 37 s on one H200."]}